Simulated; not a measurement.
{"formula": "PtGeS3", "space_group": "C2/m", "property": "spin–orbit splittings at the band edges", "method": {"name": "r²SCAN with spin–orbit coupling", "program": "dft", "known_error": "In our tests on 11 semiconductors with no atom heavier than tellurium, r²SCAN's split-off energies were typically 5% under the measured ones (in Carrier and Wei, arXiv:cond-mat/0403409), while its gaps are usually too narrow, and its spin splittings have had only one test against measurement (Sakano et al., arXiv:1205.3005)."}, "notes": ["The bands, and so the gap, were made self-consistent with spin–orbit coupling, with no atom moved.", "The crystal has an inversion, which with time reversal keeps every level twofold, so no band's spins are split.", "Coordinates of k are in the reciprocal axes of the conventional cell.", "The remaining notes are on the crystal's structure and ground state.", "The gap in r²SCAN+rVV10 is typically 20 to 30% too narrow, by our tests."], "values": {"r²SCAN_gap_without_the_coupling_eV": 1.36, "r²SCAN_gap_with_the_coupling_eV": 1.31, "valence_top_at": "zone-boundary point k = (0, 0, 0.5)", "conduction_bottom_at": "zone-boundary point k = (0, 0, 0.5)", "valence_spin_splitting_meV": 0, "valence_spin_splitting_coefficient_α_eV_Å": 0, "conduction_spin_splitting_meV": 0, "conduction_spin_splitting_coefficient_α_eV_Å": 0}, "structure": {"cell": {"a": 14.324, "b": 3.479, "c": 9.167, "beta": 109.06}, "sites": [["Pt", "4i", 0.1182, 0, 0.4786], ["Ge", "4i", 0.4184, 0, 0.1928], ["S", "4i", 0.1265, 0, 0.9674], ["S", "4i", 0.3242, 0, 0.3469], ["S", "4i", 0.4164, 0, 0.6994]], "relaxed_in": "r²SCAN+rVV10", "starting_structure": "a calculated one from the Alexandria database"}, "ground_state": {"method": "r²SCAN+rVV10", "program": "dft", "energy_above_hull_meV_per_atom": 52, "magnetic_order": "none"}, "notes_on_the_results": {"notes": ["Without the coupling, neither edge is a threefold level that lies clear of the other bands, so no split-off energy is given."]}, "run_times": {"this_property": ["r²SCAN single point, 2 runs (10 atoms): 10 s (60 k-points) and 19 s (180 k-points) on 4 vCPUs (AMD EPYC).", "r²SCAN single point with band energies, 2 runs (10 atoms, 60 k-points): 9 s (bands at 5 k-points) and 17 s (bands at 87 k-points) on 4 vCPUs (AMD EPYC).", "r²SCAN+SOC single point with band energies (10 atoms, 60 k-points, with a search for the band edges over many further k-points): 19 s on 16 vCPUs (AMD EPYC).", "Together these used 8.7 vCPU-minutes."]}}